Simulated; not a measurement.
{"formula": "Mg0.938Ni0.062S", "space_group": "Fm-3m", "property": "random alloy", "of": {"alloy": "Mg1-xNixS", "x": 0.062}, "method": {"name": "r²SCAN on a special quasirandom cell of 64 atoms, at 0 K and without the entropy of mixing; the gap is HSE06's without spin–orbit coupling, from that cell's highest filled level to its lowest empty one", "program": "The DFT code, and icet 4.0 for the arrangement", "known_error": "In our tests on 44 magnetic insulators of 3d metals, HSE06 missed the measured gap, mostly an edge of absorption, by 0.7 eV on average, and was usually too wide."}, "notes": ["The gap is that of one small arrangement, whose outermost levels may lie on a few atoms, so it can differ in a larger cell.", "In our tests two codes' mixing energies differed by up to 1.3 meV per atom, which here would be 0.04 eV in the interaction parameter.", "The cell's spins were started in the antiferromagnetic order that was found for NiS. No other start was tried, so a lower state may exist, and a real alloy's spins may be disordered. The mixing energy is taken from each end member's own lowest state, which for MgS has no moments.", "Without a U, r²SCAN's gap in a compound with moments on an open d shell can be several times too narrow, or missing.", "HSE06 can hold up the moments of an open d shell, and open a false gap in a compound that is really a metal, or make a real gap far too wide.", "r²SCAN can choose the wrong magnetic order for an end member, or give one to a crystal that really has none.", "The cell holds only 2 Ni atoms, so it is a rough stand-in for a random alloy.", "The distances are means over each shared site's 6 nearest atoms."], "caution": "Some of these results are doubtful; see the notes after them.", "structure": {"cell": {"a": 5.184}, "sites": [[{"Mg": 0.938, "Ni": 0.062}, "4a", 0, 0, 0], ["S", "4b", 0.5, 0.5, 0.5]], "relaxed_in": "r²SCAN", "starting_structure": "one between the relaxed MgS and NiS, both begun in the structure of MgS, which is a measured one from the Crystallography Open Database"}, "values": {"band_gap_eV": 3.26, "mixing_energy_meV_per_atom": 12.2, "interaction_parameter_eV_per_shared_site": 0.415, "formation_energy_eV_per_atom": -1.588, "net_spin_moment_μB_per_atom": 0.0, "mean_sizes_of_spin_moments_in_atomic_spheres_μB": {"Ni": 1.5}, "density_g_per_cm3": 2.79, "volume_Å3_per_atom": 17.41, "volume_above_vegards_law_percent": 0.2, "mean_nearest_neighbour_distances_Å": {"Mg–S": 2.6, "Ni–S": 2.52}}, "ground_state": {"method": "r²SCAN", "program": "dft", "energy_above_hull_meV_per_atom": 14}, "notes_on_the_results": {"notes": ["By a learned potential, NiS would distort in this structure and gain 1 meV per atom. Its energy and volume leave that out, while the alloy's cell was free to distort, so the mixing energy may be too low, and the departure from Vegard's law may be the distortion's.", "The search for the arrangement kept half of the Ni atoms on the sites of each direction of spin, as a random alloy has them on average.", "The structure is the supercell's average, in MgS's symmetry, and the atoms lie up to 0.12 Å from its sites. A learned potential took the relaxation's first steps, and DFT finished it.", "The formation energy is relative to hcp Mg, ferromagnetic fcc Ni and orthorhombic S₈."]}, "run_times": {"this_property": ["r²SCAN single point, 2 runs (2 atoms): 4 s (6×6×6 k-mesh, spin-polarised) and 5 s (1,024 k-points) on 4 vCPUs (Intel Xeon).", "r²SCAN single point (64 atoms, 100 k-points, spin-polarised): 6.3 min on 16 vCPUs (Intel Xeon).", "r²SCAN relaxation (2 atoms, 6×6×6 k-mesh, 4 steps): 3 s on 4 vCPUs (Intel Xeon).", "r²SCAN relaxation (64 atoms, 45 k-points, spin-polarised, 4 steps): 14 min on 16 vCPUs (Intel Xeon).", "r²SCAN single point with band energies, 3 runs (2 atoms, 6×6×6 k-mesh): from 3 s (bands at 18 k-points) to 4 s (bands at 68 k-points) on 4 vCPUs (Intel Xeon), summing to 10 s.", "r²SCAN single point with band energies, 2 runs (64 atoms, 100 k-points, spin-polarised): 8.7 min (bands at 35 k-points) and 19 min (bands at 37 k-points) on 16 vCPUs (Intel Xeon).", "The learned potential PET-OMat, first guess at the structure, which DFT may not use (2 atoms): 7 s on 4 vCPUs (AMD EPYC).", "r²SCAN single point, 12 runs: from 4 s (2 atoms, 13×13×13 k-mesh, light settings) to 14 s (4 atoms, 1,372 k-points, spin-polarised, light settings) on 4 vCPUs (AMD EPYC), summing to 87 s.", "r²SCAN relaxation, 8 runs (spin-polarised): from 11 s (2 atoms, 15×15×15 k-mesh, 5 steps) to 21 s (2 atoms, 20×20×20 k-mesh, 5 steps) on 4 vCPUs (AMD EPYC), summing to 2.0 min.", "r²SCAN relaxation (4 atoms, 4,000 k-points, spin-polarised, 4 steps): 14 s on 16 vCPUs (AMD EPYC).", "r²SCAN single point with band energies, 2 runs (4 atoms, 4,000 k-points, spin-polarised): 6 s (bands at 34 k-points) and 11 s (bands at 396 k-points) on 16 vCPUs (AMD EPYC).", "The learned potential PET-OMat, relaxations of the shaken end members, with the choice of their supercell (64 atoms): 1.9 min on 4 vCPUs (AMD EPYC).", "icet and the learned potential PET-OMat, search for a special quasirandom structure, and its relaxation to start DFT from, 2 runs (64 atoms): 21 to 25 s each on 4 vCPUs (AMD EPYC).", "HSE06 single point with band energies (64 atoms, 8 k-points, bands at 3 k-points, spin-polarised): 3.2 min on 32 vCPUs (Intel Xeon).", "Together these used 15 vCPU-hours.", "Its runs, timed or not, include those on its pure end members."]}}